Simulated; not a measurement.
{"title": "Bi (second layer) + Si (top layer) → Bi (top layer) + Si (second layer), on Si(001)-2×1, strained by +1.5% in its plane", "sort": "direct exchange between the top two layers", "process": "epitaxy on Si from the vapour, or its doping, pretreatment or contamination", "equation": "Bi (second layer) + Si (top layer) → Bi (top layer) + Si (second layer)", "surface": "Si(001)-2×1, strained by +1.5% in its plane: rows of dimers, eight to a cell. It is clean.", "series": [{"series": "direct exchange between the top two layers, as the dopant changes (crystal: Si; face: (001)-2×1; cover: none; strain: strained by +1.5% in its plane)", "what_changes": "the dopant", "here": "Bi"}, {"series": "direct exchange between the top two layers, as the strain changes (dopant: Bi; crystal: Si; face: (001)-2×1; cover: none)", "what_changes": "the strain", "here": "strained by +1.5% in its plane"}], "method": {"slab": "The slab has 7 atomic layers, and was built, before its strain, at the bulk's r²SCAN+rVV10 lattice constants. Its lowest two layers are held, as is the underside's ending of H. The top's reconstruction and cover were chosen, and weren't tested against others. For this record DFT relaxed all but the 64 held atoms of the slab's 144 (BiSi₁₁₁H₃₂), in a periodic cell of 15.61 by 15.61 Å at 90° (2.44 nm²) that is 22.5 Å high.", "dft": "Plane-wave PAW DFT in our DFT code, with a cutoff of 510 eV (around which the plane waves fade out), the single k-point (0.25, 0.25), Gaussian smearing of 0.02 eV and a dipole correction. Structures were converged on r²SCAN+rVV10's own forces, to 0.03 eV/Å unless a doubt says otherwise, by our optimiser, in which a learned potential only chooses the next point. Each energy is then a single point with a search for lower electronic states, magnetic ones included. The values in HSE06-D3(BJ), rev-vdW-DF2 and RPBE are such single points on r²SCAN+rVV10's structures, and not those methods' own minima or saddles. RPBE has no dispersion term, so can put a state that dispersion binds, as it does a large adsorbed molecule, far too high.", "search": "Paths were searched with the potential PET-MAD (PET-MAD-S 1.6, learned from r²SCAN without spin), with D3(BJ) added. It relaxed 32 chains of images to 2 given ends, and found 32 paths, repeats included. 3 of the lowest paths were then tried in DFT. The record gives one that runs downhill from the gas if there is one, and otherwise the lowest, preferring those without side reactions. Each saddle has a negative curvature in DFT, and was followed down on both sides. A lower path, or another reaction altogether, may exist.", "zero_point_terms": "They are harmonic, from the vibrations of 7 atoms at and around the reacting bonds, with all the others held. Each is for r²SCAN+rVV10's own states, and needn't suit a method whose value is between others. ", "warnings": "The optimiser's points go through the program's interface for dynamics, which can warn of a trajectory's energy whenever the search jumps to an unrelated structure. A real change of electronic state at a given structure shows against its single point, and is then listed as a doubt."}, "known_errors": ["This sort of step hasn't been checked against measurements. Where 17 of our saddles' energies from the gas were set against experiments, mostly for small molecules on silicon and metals, r²SCAN+rVV10 was off by 0.38 eV on average (70% of their mean size), and too low in 16. On the same structures the error was 0.30 eV (55%) in rev-vdW-DF2, 0.28 eV (51%) in RPBE.", "In 94 random steps of this kind, a second search with two to four times the tries found a path more than 0.1 eV lower, or one with no barrier, in 6, where barriers averaged 1.0 eV. Six slower ones hadn't ended, and neither search can find a mechanism that wasn't among its routes.", "On our structures, mostly of non-metals, VASP's single points repeated 133 of r²SCAN+rVV10's barriers to 0.008 eV on average (1% of their mean size), and 159 reaction energies to 0.012 eV (1%). A finer k-mesh moved such values by under 0.01 eV on average (under 1%), and by 0.17 eV at most.", "Energies are electronic ones, extrapolated to no smearing, with no zero-point, thermal or entropy terms and no spin–orbit coupling. They hold for this slab and coverage, and the slab's size wasn't varied for this case."], "doubts": ["Some of these results are doubtful; see the notes after them."], "reacting_bonds": {"site_and_mechanism": "the two bonded atoms swap places directly, with no adatom or vacancy to help"}, "outcome": "6 saddles were found on the path.", "values": [{"quantity": "barrier", "definition": "The energy of saddle 5 less that of intermediate 2. It's the path's largest rise from a minimum to a later saddle.", "eV": {"r²SCAN+rVV10": 0.85, "HSE06-D3(BJ)": 0.92, "rev-vdW-DF2": 0.81, "RPBE": 0.74}, "agreement": "The slab's 3 methods with dispersion span 0.11 eV, or 13% of r²SCAN+rVV10's value.", "zero_point_term_to_add_eV": {"r²SCAN+rVV10": -0.02}}, {"quantity": "reverse barrier", "definition": "The energy of saddle 5 less that of the path's end. It's the largest such rise on the way back from the path's end.", "eV": {"r²SCAN+rVV10": 2.03, "HSE06-D3(BJ)": 2.03, "rev-vdW-DF2": 1.79, "RPBE": 1.79}, "agreement": "The slab's 3 methods with dispersion span 0.24 eV, or 12% of r²SCAN+rVV10's value.", "zero_point_term_to_add_eV": {"r²SCAN+rVV10": -0.03}}, {"quantity": "reaction energy", "definition": "The energy of the path's end less that of the surface before the step. It's negative where the step releases energy. The product is the minimum in which this path ends, and may not be the lowest.", "eV": {"r²SCAN+rVV10": -1.46, "HSE06-D3(BJ)": -1.36, "rev-vdW-DF2": -1.18, "RPBE": -1.23}, "agreement": "The slab's 3 methods with dispersion agree on the sign, and span 0.28 eV, or 19% of r²SCAN+rVV10's value. RPBE, without dispersion, has the same sign as r²SCAN+rVV10.", "zero_point_term_to_add_eV": {"r²SCAN+rVV10": 0.02}}, {"quantity": "reaction energy to the lowest product found", "definition": "The same equation's energy, to the lowest product of a separate search over sites and conformers, which was built by rule and relaxed by DFT. No path to that product was calculated. This case's series take this value. In it Bi23 is bonded to Si7, Si19 and Si8; Si7 is bonded to Si11, Si39, Si38 and Bi23.", "eV": {"r²SCAN+rVV10": -1.53, "HSE06-D3(BJ)": -1.45, "rev-vdW-DF2": -1.36, "RPBE": -1.43}, "agreement": "The slab's 3 methods with dispersion agree on the sign, and span 0.17 eV, or 11% of r²SCAN+rVV10's value. RPBE, without dispersion, has the same sign as r²SCAN+rVV10."}], "rate_constants": {"about": "log₁₀ of rates in s⁻¹ over one saddle at one site, by harmonic transition-state theory. Each takes its method's energies, and r²SCAN+rVV10's quantum vibrations of the atoms that the zero-point terms cover, with those under 50 cm⁻¹ raised to that. The spread is that of the methods with dispersion. It isn't the whole error, since tunnelling, other paths, anharmonic motion and the other atoms' entropy are left out. None is given where a barrier is too low for the theory, or from a molecule that the method binds by under 3kT. They haven't been checked against measurements, and aren't rates of growth or etching.", "tables": [{"of": "From intermediate 2 over saddle 5. ", "rates": [{"celsius": 400, "log10_per_second": {"r²SCAN+rVV10": 6.7, "HSE06-D3(BJ)": 6.1, "rev-vdW-DF2": 6.9, "RPBE": 7.5}, "spread_in_decades": 0.8}, {"celsius": 600, "log10_per_second": {"r²SCAN+rVV10": 8.1, "HSE06-D3(BJ)": 7.7, "rev-vdW-DF2": 8.3, "RPBE": 8.7}, "spread_in_decades": 0.6}, {"celsius": 800, "log10_per_second": {"r²SCAN+rVV10": 9.0, "HSE06-D3(BJ)": 8.7, "rev-vdW-DF2": 9.2, "RPBE": 9.5}, "spread_in_decades": 0.5}, {"celsius": 1000, "log10_per_second": {"r²SCAN+rVV10": 9.6, "HSE06-D3(BJ)": 9.4, "rev-vdW-DF2": 9.8, "RPBE": 10.1}, "spread_in_decades": 0.4}]}, {"of": "Backwards from the path's end over saddle 5. ", "rates": [{"celsius": 400, "log10_per_second": {"r²SCAN+rVV10": -1.7, "HSE06-D3(BJ)": -1.8, "rev-vdW-DF2": 0.0, "RPBE": 0.0}, "spread_in_decades": 1.8}, {"celsius": 600, "log10_per_second": {"r²SCAN+rVV10": 1.7, "HSE06-D3(BJ)": 1.7, "rev-vdW-DF2": 3.1, "RPBE": 3.1}, "spread_in_decades": 1.4}, {"celsius": 800, "log10_per_second": {"r²SCAN+rVV10": 3.9, "HSE06-D3(BJ)": 3.9, "rev-vdW-DF2": 5.0, "RPBE": 5.0}, "spread_in_decades": 1.1}, {"celsius": 1000, "log10_per_second": {"r²SCAN+rVV10": 5.4, "HSE06-D3(BJ)": 5.4, "rev-vdW-DF2": 6.3, "RPBE": 6.3}, "spread_in_decades": 0.9}]}]}, "notes": ["HSE06-D3(BJ)'s values are less sure, since the program warned of the surface before the step, saddle 1, intermediate 1, saddle 2, intermediate 2, saddle 3, saddle 4, saddle 5, saddle 6 and the path's end (dispersion reference change, gap may close)."], "states": {"about": "All of these are r²SCAN+rVV10's, unless a key names another method. An atom's number is its place in the cell, and a bonded neighbour is any atom within about 1.3 times the sum of the covalent radii, which at a saddle can be a mere contact. Energies count from the surface before the step, with any arriving gas far away. An imaginary wavenumber is from DFT's curvature along a direction that the optimiser's model gave, so its size is a lower limit. Bader's charges are left out where their basins were doubtful, and on a slab with covalent bonds between like atoms, where their signs can mislead. Löwdin's are on another scale, and are too positive by the electrons that their orbitals miss, as their mean shows. Atoms' moments are Hirshfeld's. A slab's gap and edges are those of the whole thin slab at its k-points, surface states and underside included, so they aren't the material's own. Those points omit Γ, so they can overstate even the slab's gap, and serve only to compare states. The dipole is the whole cell's, and is positive where its positive end is on top.", "in_order": [{"state": "the surface before the step", "is": "a minimum", "energy_eV": 0.0, "bonded_neighbours_Å": {"Si11": "Si27 2.31, Si12 2.31, Bi23 2.64", "Bi23": "Si11 2.64, Si39 2.70, Si38 2.70, Si7 2.75"}, "loewdin_charges_e": {"Si11": 0.18, "Bi23": 0.28, "mean of all atoms": 0.04}, "moments_muB": {"cell": 1.0, "Si8": 0.24, "Si11": 0.11}, "gap_eV": {"r²SCAN+rVV10": 0.19, "HSE06-D3(BJ)": 0.34}, "band_edges_from_the_vacuum_eV": {"r²SCAN+rVV10": {"highest_filled": -5.02, "lowest_empty": -4.82}, "HSE06-D3(BJ)": {"highest_filled": -4.97, "lowest_empty": -4.63}}, "dipole_e_Å": -0.37}, {"state": "the path's start", "is": "a minimum", "energy_eV": 0.0}, {"state": "saddle 1", "is": "a saddle", "energy_eV": 0.47, "imaginary_wavenumber_per_cm": 139, "bonded_neighbours_Å": {"Si11": "Si12 2.35, Si27 2.36, Si39 2.64, Bi23 2.63", "Bi23": "Si11 2.63, Si7 2.70, Si38 2.73, Si39 3.27"}, "loewdin_charges_e": {"Si11": 0.13, "Bi23": 0.27, "mean of all atoms": 0.04}, "moments_muB": {"cell": 1.0, "Bi23": 0.2, "Si11": 0.11}, "gap_eV": {"r²SCAN+rVV10": 0.12, "HSE06-D3(BJ)": 0.32}, "dipole_e_Å": -0.37, "other_bonds_since_the_reactants": "Si11–Si39 formed, and Bi23–Si39 parted"}, {"state": "intermediate 1", "is": "a minimum", "energy_eV": -0.27, "bonded_neighbours_Å": {"Si11": "Si12 2.38, Si27 2.40, Si39 2.45, Bi23 2.67", "Bi23": "Si11 2.67, Si7 2.67, Si38 2.78"}, "loewdin_charges_e": {"Si11": 0.04, "Bi23": 0.22, "mean of all atoms": 0.04}, "moments_muB": {"cell": 1.0, "Si12": 0.5, "Si7": 0.21, "Si8": -0.19}, "gap_eV": {"r²SCAN+rVV10": 0.38, "HSE06-D3(BJ)": 0.7}, "dipole_e_Å": -0.17, "other_bonds_since_the_reactants": "Si11–Si39 formed, and Bi23–Si39 parted"}, {"state": "saddle 2", "is": "a saddle", "energy_eV": -0.11, "imaginary_wavenumber_per_cm": 127, "bonded_neighbours_Å": {"Si11": "Si12 2.34, Si27 2.40, Si39 2.72, Bi23 2.68", "Bi23": "Si7 2.68, Si11 2.68, Si38 2.78"}, "loewdin_charges_e": {"Si11": 0.1, "Bi23": 0.22, "mean of all atoms": 0.04}, "moments_muB": {"cell": 1.0, "Si8": 0.38, "Si12": 0.36}, "gap_eV": {"r²SCAN+rVV10": 0.3, "HSE06-D3(BJ)": 0.63}, "dipole_e_Å": -0.16, "other_bonds_since_the_reactants": "Si7–Si39 and Si11–Si39 formed, and Bi23–Si39 parted"}, {"state": "intermediate 2", "is": "a minimum", "energy_eV": -0.28, "bonded_neighbours_Å": {"Si11": "Si12 2.28, Si27 2.34, Bi23 2.68", "Bi23": "Si7 2.67, Si11 2.68, Si38 2.78"}, "loewdin_charges_e": {"Si11": 0.07, "Bi23": 0.22, "mean of all atoms": 0.04}, "moments_muB": {"cell": 1.0, "Si8": 0.51, "Si11": 0.24, "Si12": -0.22}, "gap_eV": {"r²SCAN+rVV10": 0.38, "HSE06-D3(BJ)": 0.7}, "dipole_e_Å": -0.17, "other_bonds_since_the_reactants": "Si7–Si39 formed, and Bi23–Si39 parted"}, {"state": "saddle 3", "is": "a saddle", "energy_eV": 0.27, "imaginary_wavenumber_per_cm": 55, "bonded_neighbours_Å": {"Si11": "Si12 2.36, Si59 2.40, Si39 2.42, Si24 2.87, Si27 2.92, Si43 2.93, Bi23 2.69", "Bi23": "Si11 2.69, Si38 2.72, Si7 2.77"}, "loewdin_charges_e": {"Si11": 0.1, "Bi23": 0.29, "mean of all atoms": 0.04}, "moments_muB": {"cell": 1.0, "Si27": 0.3, "Si15": 0.18}, "gap_eV": {"r²SCAN+rVV10": 0.2, "HSE06-D3(BJ)": 0.51}, "dipole_e_Å": -0.29, "other_bonds_since_the_reactants": "Si7–Si39, Si8–Si39, Si11–Si24, Si11–Si39 and Si11–Si59 formed, and Bi23–Si39 and Si39–Si59 parted"}, {"state": "intermediate 3", "is": "a minimum", "energy_eV": 0.25, "other_bonds_since_the_reactants": "Si7–Si39, Si8–Si39, Si11–Si24, Si11–Si39 and Si11–Si59 formed, and Si11–Si27, Bi23–Si39 and Si39–Si59 parted"}, {"state": "saddle 4", "is": "a saddle", "energy_eV": 0.29, "imaginary_wavenumber_per_cm": 32, "bonded_neighbours_Å": {"Si11": "Si39 2.27, Si59 2.29, Si12 2.43, Si24 2.51, Bi23 2.65", "Bi23": "Si11 2.65, Si27 2.73, Si12 3.02, Si38 3.23"}, "loewdin_charges_e": {"Si11": 0.1, "Bi23": 0.32, "mean of all atoms": 0.04}, "moments_muB": {"cell": 1.0, "Si38": 0.22, "Si12": 0.13}, "gap_eV": {"r²SCAN+rVV10": 0.3, "HSE06-D3(BJ)": 0.53}, "dipole_e_Å": -0.31, "other_bonds_since_the_reactants": "Si7–Si39, Si8–Si39, Si11–Si24, Si11–Si39, Si11–Si59, Si12–Bi23 and Bi23–Si27 formed, and Si7–Bi23, Si11–Si27, Bi23–Si39 and Si39–Si59 parted"}, {"state": "intermediate 4", "is": "a minimum", "energy_eV": 0.19, "other_bonds_since_the_reactants": "Si7–Si39, Si8–Si39, Si11–Si24, Si11–Si39, Si11–Si59, Si12–Bi23 and Bi23–Si27 formed, and Si7–Bi23, Si11–Si27, Bi23–Si38, Bi23–Si39 and Si39–Si59 parted"}, {"state": "saddle 5", "is": "a saddle", "energy_eV": 0.57, "imaginary_wavenumber_per_cm": 186, "bonded_neighbours_Å": {"Si11": "Si39 2.27, Si59 2.34, Si12 2.63, Bi23 2.64", "Bi23": "Si11 2.64, Si12 2.67, Si27 2.72"}, "loewdin_charges_e": {"Si11": 0.07, "Bi23": 0.32, "mean of all atoms": 0.04}, "moments_muB": {"cell": 1.0, "Si38": 0.31, "Si12": 0.17}, "gap_eV": {"r²SCAN+rVV10": 0.3, "HSE06-D3(BJ)": 0.61}, "dipole_e_Å": -0.19, "other_bonds_since_the_reactants": "Si7–Si39, Si8–Si39, Si11–Si39, Si11–Si59, Si12–Bi23 and Bi23–Si27 formed, and Si7–Bi23, Si11–Si27, Bi23–Si38, Bi23–Si39 and Si39–Si59 parted"}, {"state": "intermediate 5", "is": "a minimum", "energy_eV": -0.17, "other_bonds_since_the_reactants": "Si7–Si39, Si8–Si39, Si11–Si38, Si11–Si39, Si11–Si59, Si12–Bi23 and Bi23–Si27 formed, and Si7–Bi23, Si11–Si12, Si11–Si27, Bi23–Si38, Bi23–Si39 and Si39–Si59 parted"}, {"state": "saddle 6", "is": "a saddle", "energy_eV": -0.11, "imaginary_wavenumber_per_cm": 105, "bonded_neighbours_Å": {"Si11": "Si39 2.34, Si38 2.42, Si7 2.58, Si59 2.84, Bi23 2.66", "Bi23": "Si11 2.66, Si27 2.71, Si12 2.73"}, "loewdin_charges_e": {"Si11": 0.07, "Bi23": 0.23, "mean of all atoms": 0.04}, "moments_muB": {"cell": 1.0, "Si12": 0.5}, "gap_eV": {"r²SCAN+rVV10": 0.23, "HSE06-D3(BJ)": 0.52}, "dipole_e_Å": -0.22, "other_bonds_since_the_reactants": "Si7–Si11, Si7–Si39, Si8–Si39, Si11–Si38, Si11–Si39, Si11–Si59, Si12–Bi23 and Bi23–Si27 formed, and Si7–Bi23, Si11–Si12, Si11–Si27, Bi23–Si38, Bi23–Si39 and Si39–Si59 parted"}, {"state": "the path's end", "is": "a minimum", "energy_eV": -1.46, "bonded_neighbours_Å": {"Si11": "Si7 2.34, Si39 2.36, Si38 2.39, Bi23 2.70", "Bi23": "Si11 2.70, Si27 2.71, Si12 2.75"}, "loewdin_charges_e": {"Si11": 0.01, "Bi23": 0.19, "mean of all atoms": 0.04}, "moments_muB": {"cell": 1.0, "Si12": 0.56, "Si7": 0.44, "Si8": -0.41}, "gap_eV": {"r²SCAN+rVV10": 0.4, "HSE06-D3(BJ)": 0.74}, "dipole_e_Å": -0.19, "other_bonds_since_the_reactants": "Si7–Si11, Si11–Si38, Si11–Si39, Si12–Bi23 and Bi23–Si27 formed, and Si7–Bi23, Si11–Si12, Si11–Si27, Bi23–Si38 and Bi23–Si39 parted"}]}, "structures": {"about": "Positions in Å of the reacting groups and the atoms that hold them, with the vacuum along +z. The slab is periodic in its plane, so two bonded atoms may be printed a cell apart. The minima and saddles are r²SCAN+rVV10's.", "the path's start": "Si7 8.65 3.58 15.44; Si11 8.97 8.05 14.49; Si12 11.18 7.83 15.16; Bi23 7.80 5.74 13.96; Si24 11.61 5.92 13.75; Si27 7.92 9.96 13.73; Si38 5.63 5.87 12.36; Si39 9.84 5.84 12.19; Si43 9.77 9.77 12.21; Si59 9.77 7.81 10.92", "saddle 1": "Si7 8.69 3.46 15.38; Si11 9.01 7.71 14.19; Si12 11.14 7.80 15.17; Bi23 7.39 5.66 14.52; Si24 11.67 5.93 13.77; Si27 7.97 9.76 13.62; Si38 5.68 5.82 12.39; Si39 9.80 6.01 12.34; Si43 9.80 9.83 12.15; Si59 9.81 7.85 10.88", "saddle 2": "Si7 8.76 4.18 14.23; Si11 8.72 7.56 14.25; Si12 10.96 7.77 14.90; Bi23 6.84 5.84 15.09; Si24 11.74 5.87 13.74; Si27 7.95 9.75 13.62; Si38 5.72 5.86 12.54; Si39 9.77 5.86 12.41; Si43 9.75 9.75 12.12; Si59 9.76 7.75 10.91", "saddle 3": "Si7 8.69 4.05 14.54; Si11 9.37 7.29 13.31; Si12 10.96 7.83 14.97; Bi23 7.23 6.39 14.66; Si24 11.84 5.95 13.85; Si27 7.95 9.82 13.61; Si38 5.72 5.89 12.46; Si39 9.93 5.01 12.75; Si43 9.80 9.95 12.17; Si59 9.70 7.94 11.02", "saddle 4": "Si7 8.57 3.92 14.92; Si11 9.77 6.91 12.87; Si12 10.85 7.74 14.88; Bi23 7.86 7.36 14.65; Si24 11.74 5.74 13.90; Si27 7.86 9.88 13.63; Si38 5.84 5.99 12.54; Si39 9.61 4.65 12.94; Si43 9.69 9.90 12.16; Si59 9.77 7.99 10.84", "saddle 5": "Si7 8.60 3.98 14.89; Si11 8.99 6.85 12.88; Si12 10.81 7.76 14.54; Bi23 8.24 7.77 15.24; Si24 11.74 5.72 13.85; Si27 7.91 9.99 13.70; Si38 5.94 5.94 12.43; Si39 9.72 4.70 12.93; Si43 9.69 9.91 12.16; Si59 9.66 7.96 10.94", "saddle 6": "Si7 8.60 4.22 14.54; Si11 8.16 6.35 13.16; Si12 11.13 7.90 14.95; Bi23 8.43 7.85 15.34; Si24 11.85 5.94 13.87; Si27 7.93 9.99 13.74; Si38 5.92 5.92 12.36; Si39 10.05 5.06 12.66; Si43 9.70 9.75 12.22; Si59 9.54 7.73 11.09", "the path's end": "Si7 8.62 3.88 14.73; Si11 7.90 5.85 13.69; Si12 11.04 7.82 14.92; Bi23 8.34 7.84 15.46; Si24 11.62 5.88 13.70; Si27 7.92 9.86 13.70; Si38 5.84 5.85 12.47; Si39 9.75 5.88 12.23; Si43 9.72 9.73 12.21; Si59 9.77 7.80 10.89"}, "notes_on_the_results": {"doubts": ["In at least one state a bare dimer is flat, with opposed spins, where the clean face's are buckled. ", "The program warned of the lowest product in HSE06-D3(BJ) (dispersion reference change)."]}, "run_times": ["r²SCAN+rVV10 relaxation in our DFT code, with the learned potential PET-MAD choosing the steps, 6 runs (144 atoms): 410 to 1,190 s each on 16 vCPUs (AMD EPYC, Intel Xeon).", "r²SCAN+rVV10 single point in our DFT code, with a search for lower electronic states, 19 runs (144 atoms): 165 to 1,372 s each on 16 vCPUs (AMD EPYC, Intel Xeon).", "search for the step's paths with the learned potential PET-MAD and D3(BJ) (144 atoms): 5,499 s on 16 vCPUs (AMD EPYC).", "r²SCAN+rVV10 search for saddles and their ends in our DFT code, with the learned potential PET-MAD choosing the steps (144 atoms): 34,099 s on 16 vCPUs (Intel Xeon).", "rev-vdW-DF2 single point in our DFT code, with a search for lower electronic states, 2 runs (144 atoms): 133 to 172 s each on 16 vCPUs (AMD EPYC, Intel Xeon).", "RPBE single point in our DFT code, with a search for lower electronic states, 2 runs (144 atoms): 80 to 101 s each on 16 vCPUs (AMD EPYC, Intel Xeon).", "HSE06-D3(BJ) single point in our DFT code, with a search for lower electronic states, 2 runs (144 atoms): 21 s each on one H100.", "rev-vdW-DF2 single points on 9 structures in our DFT code, with a search for lower electronic states (144 atoms): 2,270 s on 16 vCPUs (Intel Xeon).", "RPBE single points on 9 structures in our DFT code, with a search for lower electronic states (144 atoms): 2,227 s on 16 vCPUs (Intel Xeon).", "HSE06-D3(BJ) single points on 9 structures in our DFT code, with a search for lower electronic states (144 atoms): 201 s on one H100.", "r²SCAN+rVV10 force constants by finite differences in our DFT code, 10 runs (144 atoms): 1,332 to 3,980 s each on 16 vCPUs (AMD EPYC, AMD EPYC 9755, Intel Xeon)."]}